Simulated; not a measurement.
{"subject": "A step of wet etching: the Si–N bond of Si(NH₂)(OH)₂–N(SiH₃)₂, attacked in water by HF, with 3 further water molecules", "context": "The cluster is a free molecule that stands for one site of silicon nitride, with no lattice to hold it. The etchant is met in dilute HF. Clusters and etchants are crossed systematically, so this needn't be a workable etch, and one step's rate isn't a film's etch rate.", "cluster_smiles": "N[Si:1](O)(O)[N:2]([SiH3])[SiH3]", "etchant_smiles": "[FH:3]", "numbered_atoms": "1 is the centre, 2 leaves it, and 3 or an atom like it attacks. Protons on N, O, S and halogens are free to move, so the names are of the starting forms.", "total_charge": 0, "method": {"search": "A learned potential (OrbMol-v2), with a correction for the solvent that we fitted to DFT, searched at random for the complexes, intermediates and saddles, with protons passing directly or by way of the other molecules. It kept only paths on which the named etchant breaks the named bond, though a water may bind the centre too, and which leave the cluster's other bonds whole. So an attack by another of the molecules, on another bond or on a capping group may be faster. Most of that search ran on a quicker network that we taught to copy the potential, which then refined the lowest. All structures are closed shells, so no path by way of radicals, or of the solid's own electrons and holes, was searched.", "structures_and_vibrations": "B3LYP-D4 in PySCF, in a C-PCM continuum of water with SMD's radii (but at least 2 Å for metals), then converged the lowest candidates, followed each saddle downhill to both its ends by relaxations in short steps, and gave the vibrations, by differences of its forces. Its basis is def2-SVP on H to F, and def2-TZVP on heavier atoms without the main groups' f functions, with diffuse functions on N, chalcogens and halogens. Every structure, vibration and energy here is from DFT or beyond. ", "energies": "Final energies are single points by PySCF, in the def2-TZVPD basis with density fitting, in SMD's continuum of water at 25 °C, with SMD18's radii for Br and I and at least 2 Å for each metal. Elements past Kr have def2's scalar-relativistic core potentials, and there is no other relativity, no spin–orbit coupling and no counterpoise correction. The second continuum is C-PCM, with 1.2 times the van der Waals radii (1.32 Å for H, and at least 2.4 Å for metals) and no surface tensions. The values in a vacuum are on the same structures. There most ions with two or more negative charges don't bind their last electrons, which only the basis holds in. CCSD(T) is a composite estimate of its basis limit in a vacuum, with ωB97M-V's solvation energy added: Hartree–Fock in quadruple zeta, MP2's correlation extrapolated from triple and quadruple zeta (both by PySCF), and Psi4's DLPNO-CCSD(T) less its local MP2 in triple zeta, with its normal cut-offs, but for a tight one on pairs and looser ones on triples. The bases are jun-cc-pV(n+d)Z for H, B to F and Al to Cl, cc-pwCVnZ for the d block, and aug-cc-pwCVnZ less its highest diffuse shell for the heavier p block, with core potentials from Cu on. The d block's outer cores and the heavier p block's d shells are correlated, and other cores are frozen. On 14 small reactions of ours, the local approximation was 0.014 eV (0.6% of their mean size) from canonical CCSD(T) on average, and at most 0.04 eV (3%), and bound every complex a little too weakly.", "charges_and_bond_orders": "Charges, Wiberg's bond orders (both in intrinsic atomic orbitals) and frontier levels are ωB97M-V's in SMD. Atoms are numbered by their lines in that point's own structure, and angles are in degrees.", "free_energies": "A free energy adds to each method's energy the zero-point and thermal terms of a rigid rotor and harmonic oscillator, with Grimme's free-rotor entropy for soft modes, at 1 mol/L. Each state is the lowest arrangement that was found for it, with no symmetry number or entropy of conformers, so values are for one bond. Changes of conformer and of hydrogen bonds, the moves of protons away from an intermediate's centre or within the reactants' and products' complexes, and a metal's uptake of water are all taken to be fast.", "barriers_and_rates": "The barrier is the largest rise in free energy along the path, from the separate reactants, their complex, or any intermediate that is reached before that rise's top. B3LYP-D4, with estimated thermal terms, judges which minima off the path are so reached. But where such a minimum seemed deep enough to raise the barrier, and its way in lay within about 30 kJ/mol of that top, ωB97M-V at 25 °C settles it for all methods. Every method's barrier is along the path that is lowest by ωB97M-V, which needn't be its own lowest. Rates are Eyring's, with no tunnelling or recrossing. The continuum is that of pure water at 25 °C at every temperature, which is a rough stand-in for a hot or concentrated bath, and its own entropy is counted in the energy. Bringing molecules together costs a gas's entropy here, so a barrier from the separate reactants probably grows too fast with temperature, by roughly 15 kJ/mol in 100 K, and these rates give no reliable activation energy."}, "known_errors": "These calculations missed their check against measurements, in every method. On 31 measured rates of molecules in water, ωB97M-V's barriers are 13 kJ/mol (17%) off on average, which is over a hundredfold in rate. It orders 49 of 53 clearly different pairs of molecules' rates rightly, but its differences are about as far off as the measured ones are large. Against 19 etch rates of Si, Ge and their compounds, each taken as one site's barrier, it's 27 kJ/mol (30%) off, and orders only 16 of 21 clear pairs rightly, so it doesn't predict selectivities. Its 22 activation energies are 30 kJ/mol (51%) too low on average. No molecule tested an oxidation, fluoride's attack on Si, or any bond of Si or Ge but Si–O, and nothing tested HfO₂, ZrO₂, a low-k film or any III–V compound but AlN. For Si–N bonds, ωB97M-V's barriers are 38 kJ/mol (40%) too low on average against six etch rates of silicon nitride, and they wrongly make it faster than silica in dilute HF. In our own tests, three new searches in place of the one, with an earlier and less thorough way of following them up, moved 102 barriers by 4 kJ/mol (6%) on average, 13 of them by over 10, and by at most 26. Converging and vibrating the structures again in a triple-zeta basis on every atom moved 21 smaller cases' barriers by 1.2 kJ/mol (1.4%) on average, and by at most 4. The forces leave out the grid's response. Adding it, on a finer grid, moved 34 structures' free energies by 0.3 kJ/mol on average (0.4% of a typical barrier), and by at most 3.", "separate_reactants": {"about": "The zero of every level is the cluster alone at 1 mol/L, and the etchant together with its waters at 1 mol/L, each in the continuum.", "cluster": {"centre": "Si2", "centre's_charge": 1.84, "centre's_neighbours": [{"atoms": "Si2–N5", "group": "N(Si)(Si), which leaves", "length_ang": 1.724, "bond_order": 0.73, "charge": -1.34, "hydrogen_bonds_accepted": 0}, {"atoms": "Si2–N1", "group": "NH₂", "length_ang": 1.697, "bond_order": 0.83, "charge": -1.05, "hydrogen_bonds_accepted": 0, "angle_from_the_leaving_atom": 110}, {"atoms": "Si2–O3", "group": "OH", "length_ang": 1.65, "bond_order": 0.74, "charge": -0.91, "hydrogen_bonds_accepted": 0, "angle_from_the_leaving_atom": 115}, {"atoms": "Si2–O4", "group": "OH", "length_ang": 1.653, "bond_order": 0.73, "charge": -0.9, "hydrogen_bonds_accepted": 0, "angle_from_the_leaving_atom": 102}], "highest_filled_eV": -9.826, "lowest_empty_eV": 0.737}, "etchant_with_its_waters": {"molecules": "HF + 3 H₂O", "highest_filled_eV": -11.694}}, "mechanism": "associative: the centre takes a new group, and the bond breaks afterwards", "lowest_path_found": [{"point": "the reactants' complex", "molecules": "Si₃H₁₁N₂O₂⁺ + F⁻ + 3 H₂O", "free_energy_at_25_C_kJ_per_mol": {"ωB97M-V": 1.9, "PBE0-D3(BJ)": -7.7, "r²SCAN-D4": -10.3, "LC-ωPBE-D3(BJ)": -2.6, "ωB97M-V in C-PCM": 4.0}, "energy_without_thermal_terms_by_ωB97M-V_kJ_per_mol": -63.2, "centre": "Si2", "centre's_charge": 1.87, "centre's_neighbours": [{"atoms": "Si2–N5", "group": "N(Si)(Si), which leaves", "length_ang": 1.703, "bond_order": 0.79, "charge": -1.34, "hydrogen_bonds_accepted": 0}, {"atoms": "Si2–N1", "group": "NH₃", "length_ang": 1.842, "bond_order": 0.53, "charge": -0.81, "hydrogen_bonds_accepted": 0, "angle_from_the_leaving_atom": 108}, {"atoms": "Si2–O3", "group": "OH", "length_ang": 1.611, "bond_order": 0.82, "charge": -0.92, "hydrogen_bonds_accepted": 0, "angle_from_the_leaving_atom": 108}, {"atoms": "Si2–O4", "group": "OH", "length_ang": 1.606, "bond_order": 0.85, "charge": -0.94, "hydrogen_bonds_accepted": 0, "angle_from_the_leaving_atom": 112}]}, {"point": "saddle 1", "what": "Between the two ends of its descents, Si2–F8 forms.", "unstable_mode_per_cm": "154i", "that_mode_mostly_changes": ["Si2–F8"], "free_energy_at_25_C_kJ_per_mol": {"ωB97M-V": 22.0, "PBE0-D3(BJ)": 24.5, "r²SCAN-D4": 17.3, "LC-ωPBE-D3(BJ)": 23.8, "ωB97M-V in C-PCM": 27.0}, "energy_without_thermal_terms_by_ωB97M-V_kJ_per_mol": -49.2, "centre": "Si2", "centre's_charge": 1.85, "centre's_neighbours": [{"atoms": "Si2–N5", "group": "N(Si)(Si), which leaves", "length_ang": 1.746, "bond_order": 0.7, "charge": -1.34, "hydrogen_bonds_accepted": 0}, {"atoms": "Si2–N1", "group": "NH₃", "length_ang": 1.841, "bond_order": 0.54, "charge": -0.79, "hydrogen_bonds_accepted": 0, "angle_from_the_leaving_atom": 100}, {"atoms": "Si2–O3", "group": "OH", "length_ang": 1.639, "bond_order": 0.77, "charge": -0.88, "hydrogen_bonds_accepted": 0, "angle_from_the_leaving_atom": 100}, {"atoms": "Si2–O4", "group": "OH", "length_ang": 1.624, "bond_order": 0.81, "charge": -0.89, "hydrogen_bonds_accepted": 0, "angle_from_the_leaving_atom": 101}, {"atoms": "Si2–F8", "group": "F", "length_ang": 2.259, "bond_order": 0.2, "charge": -0.67, "hydrogen_bonds_accepted": 2, "angle_from_the_leaving_atom": 174}]}, {"point": "intermediate 1", "what": "an adduct", "molecules": "Si₃H₁₁N₂O₂F + 3 H₂O", "free_energy_at_25_C_kJ_per_mol": {"ωB97M-V": -32.2, "PBE0-D3(BJ)": -28.9, "r²SCAN-D4": -35.2, "LC-ωPBE-D3(BJ)": -31.4, "ωB97M-V in C-PCM": -29.0}, "energy_without_thermal_terms_by_ωB97M-V_kJ_per_mol": -102.0, "centre": "Si2", "centre's_charge": 1.86, "centre's_neighbours": [{"atoms": "Si2–N5", "group": "N(Si)(Si), which leaves", "length_ang": 1.758, "bond_order": 0.65, "charge": -1.35, "hydrogen_bonds_accepted": 0}, {"atoms": "Si2–N1", "group": "NH₃", "length_ang": 1.995, "bond_order": 0.4, "charge": -0.76, "hydrogen_bonds_accepted": 0, "angle_from_the_leaving_atom": 91}, {"atoms": "Si2–O3", "group": "OH", "length_ang": 1.671, "bond_order": 0.72, "charge": -0.9, "hydrogen_bonds_accepted": 0, "angle_from_the_leaving_atom": 116}, {"atoms": "Si2–O4", "group": "OH", "length_ang": 1.663, "bond_order": 0.72, "charge": -0.89, "hydrogen_bonds_accepted": 1, "angle_from_the_leaving_atom": 116}, {"atoms": "Si2–F8", "group": "F", "length_ang": 1.712, "bond_order": 0.51, "charge": -0.64, "hydrogen_bonds_accepted": 0, "angle_from_the_leaving_atom": 96}]}, {"point": "saddle 2", "what": "Between the two ends of its descents, H26 moves from O9 to N5.", "unstable_mode_per_cm": "434i", "that_mode_mostly_changes": ["O9–H26", "N5–H26"], "free_energy_at_25_C_kJ_per_mol": {"ωB97M-V": 39.6, "PBE0-D3(BJ)": 33.6, "r²SCAN-D4": 19.5, "LC-ωPBE-D3(BJ)": 37.3, "ωB97M-V in C-PCM": 40.1}, "energy_without_thermal_terms_by_ωB97M-V_kJ_per_mol": -32.2, "note": "By ωB97M-V, with the thermal terms, it lies under a neighbouring minimum, and so is no barrier from that side.", "centre": "Si2", "centre's_charge": 1.87, "centre's_neighbours": [{"atoms": "Si2–N5", "group": "NH(Si)(Si), which leaves", "length_ang": 1.949, "bond_order": 0.48, "charge": -1.16, "hydrogen_bonds_accepted": 0}, {"atoms": "Si2–N1", "group": "NH₃", "length_ang": 1.959, "bond_order": 0.44, "charge": -0.76, "hydrogen_bonds_accepted": 0, "angle_from_the_leaving_atom": 172}, {"atoms": "Si2–O3", "group": "OH", "length_ang": 1.645, "bond_order": 0.74, "charge": -0.94, "hydrogen_bonds_accepted": 0, "angle_from_the_leaving_atom": 94}, {"atoms": "Si2–O4", "group": "OH", "length_ang": 1.636, "bond_order": 0.78, "charge": -0.93, "hydrogen_bonds_accepted": 0, "angle_from_the_leaving_atom": 97}, {"atoms": "Si2–F8", "group": "F", "length_ang": 1.65, "bond_order": 0.57, "charge": -0.6, "hydrogen_bonds_accepted": 0, "angle_from_the_leaving_atom": 88}], "other_changing_bonds": [{"atoms": "N5–H26", "length_ang": 1.178, "bond_order": 0.55}, {"atoms": "O9–H26", "length_ang": 1.385, "bond_order": 0.29}]}, {"point": "intermediate 2", "what": "an adduct", "molecules": "Si₃H₁₂N₂O₂F⁺ + OH⁻ + 2 H₂O", "free_energy_at_25_C_kJ_per_mol": {"ωB97M-V": 43.8, "PBE0-D3(BJ)": 39.5, "r²SCAN-D4": 25.7, "LC-ωPBE-D3(BJ)": 42.3, "ωB97M-V in C-PCM": 44.2}, "energy_without_thermal_terms_by_ωB97M-V_kJ_per_mol": -32.3, "centre": "Si2", "centre's_charge": 1.88, "centre's_neighbours": [{"atoms": "Si2–N5", "group": "NH(Si)(Si), which leaves", "length_ang": 1.983, "bond_order": 0.45, "charge": -1.13, "hydrogen_bonds_accepted": 0}, {"atoms": "Si2–N1", "group": "NH₃", "length_ang": 1.946, "bond_order": 0.45, "charge": -0.76, "hydrogen_bonds_accepted": 0, "angle_from_the_leaving_atom": 172}, {"atoms": "Si2–O3", "group": "OH", "length_ang": 1.64, "bond_order": 0.74, "charge": -0.94, "hydrogen_bonds_accepted": 0, "angle_from_the_leaving_atom": 93}, {"atoms": "Si2–O4", "group": "OH", "length_ang": 1.631, "bond_order": 0.79, "charge": -0.93, "hydrogen_bonds_accepted": 0, "angle_from_the_leaving_atom": 96}, {"atoms": "Si2–F8", "group": "F", "length_ang": 1.646, "bond_order": 0.57, "charge": -0.59, "hydrogen_bonds_accepted": 0, "angle_from_the_leaving_atom": 86}]}, {"point": "saddle 3", "what": "Between the two ends of its descents, H15 moves from O4 to O11.", "unstable_mode_per_cm": "543i", "that_mode_mostly_changes": ["O11–H15", "O4–H15"], "free_energy_at_25_C_kJ_per_mol": {"ωB97M-V": 36.0, "PBE0-D3(BJ)": 35.8, "r²SCAN-D4": 23.1, "LC-ωPBE-D3(BJ)": 33.9, "ωB97M-V in C-PCM": 43.3}, "energy_without_thermal_terms_by_ωB97M-V_kJ_per_mol": -22.6, "note": "By ωB97M-V, with the thermal terms, it lies under a neighbouring minimum, and so is no barrier from that side.", "centre": "Si2", "centre's_charge": 1.87, "centre's_neighbours": [{"atoms": "Si2–N5", "group": "NH(Si)(Si), which leaves", "length_ang": 2.016, "bond_order": 0.41, "charge": -1.09, "hydrogen_bonds_accepted": 0}, {"atoms": "Si2–N1", "group": "NH₃", "length_ang": 1.949, "bond_order": 0.46, "charge": -0.76, "hydrogen_bonds_accepted": 0, "angle_from_the_leaving_atom": 174}, {"atoms": "Si2–O3", "group": "OH", "length_ang": 1.653, "bond_order": 0.71, "charge": -0.89, "hydrogen_bonds_accepted": 0, "angle_from_the_leaving_atom": 87}, {"atoms": "Si2–O4", "group": "OH", "length_ang": 1.604, "bond_order": 0.88, "charge": -1.01, "hydrogen_bonds_accepted": 0, "angle_from_the_leaving_atom": 93}, {"atoms": "Si2–F8", "group": "F", "length_ang": 1.645, "bond_order": 0.56, "charge": -0.59, "hydrogen_bonds_accepted": 0, "angle_from_the_leaving_atom": 87}], "other_changing_bonds": [{"atoms": "O4–H15", "length_ang": 1.15, "bond_order": 0.48}, {"atoms": "O11–H15", "length_ang": 1.276, "bond_order": 0.37}]}, {"point": "intermediate 3", "what": "an adduct", "molecules": "Si₃H₁₁N₂O₂F + 3 H₂O", "free_energy_at_25_C_kJ_per_mol": {"ωB97M-V": 20.1, "PBE0-D3(BJ)": 24.5, "r²SCAN-D4": 12.5, "LC-ωPBE-D3(BJ)": 25.1, "ωB97M-V in C-PCM": 27.2}, "energy_without_thermal_terms_by_ωB97M-V_kJ_per_mol": -55.7, "centre": "Si2", "centre's_charge": 1.84, "centre's_neighbours": [{"atoms": "Si2–N5", "group": "NH(Si)(Si), which leaves", "length_ang": 2.143, "bond_order": 0.32, "charge": -1.11, "hydrogen_bonds_accepted": 0}, {"atoms": "Si2–N1", "group": "NH₃", "length_ang": 1.946, "bond_order": 0.44, "charge": -0.76, "hydrogen_bonds_accepted": 0, "angle_from_the_leaving_atom": 171}, {"atoms": "Si2–O3", "group": "OH", "length_ang": 1.644, "bond_order": 0.75, "charge": -0.94, "hydrogen_bonds_accepted": 0, "angle_from_the_leaving_atom": 92}, {"atoms": "Si2–O4", "group": "O", "length_ang": 1.579, "bond_order": 0.98, "charge": -1.12, "hydrogen_bonds_accepted": 1, "angle_from_the_leaving_atom": 90}, {"atoms": "Si2–F8", "group": "F", "length_ang": 1.652, "bond_order": 0.55, "charge": -0.6, "hydrogen_bonds_accepted": 0, "angle_from_the_leaving_atom": 84}]}, {"point": "saddle 4", "what": "Between the two ends of its descents, Si2–N5 breaks.", "unstable_mode_per_cm": "181i", "that_mode_mostly_changes": ["Si2–N5"], "free_energy_at_25_C_kJ_per_mol": {"ωB97M-V": 20.1, "PBE0-D3(BJ)": 24.4, "r²SCAN-D4": 14.2, "LC-ωPBE-D3(BJ)": 25.3, "ωB97M-V in C-PCM": 27.5}, "energy_without_thermal_terms_by_ωB97M-V_kJ_per_mol": -46.7, "centre": "Si2", "centre's_charge": 1.87, "centre's_neighbours": [{"atoms": "Si2–N5", "group": "NH(Si)(Si), which leaves", "length_ang": 2.328, "bond_order": 0.23, "charge": -1.13, "hydrogen_bonds_accepted": 0}, {"atoms": "Si2–N1", "group": "NH₃", "length_ang": 1.902, "bond_order": 0.49, "charge": -0.78, "hydrogen_bonds_accepted": 0, "angle_from_the_leaving_atom": 172}, {"atoms": "Si2–O3", "group": "O", "length_ang": 1.572, "bond_order": 0.98, "charge": -1.07, "hydrogen_bonds_accepted": 2, "angle_from_the_leaving_atom": 88}, {"atoms": "Si2–O4", "group": "OH", "length_ang": 1.649, "bond_order": 0.74, "charge": -0.91, "hydrogen_bonds_accepted": 0, "angle_from_the_leaving_atom": 81}, {"atoms": "Si2–F8", "group": "F", "length_ang": 1.633, "bond_order": 0.58, "charge": -0.59, "hydrogen_bonds_accepted": 0, "angle_from_the_leaving_atom": 82}]}, {"point": "the products' complex", "molecules": "SiH₆NO₃F + Si₂H₇N + 2 H₂O", "free_energy_at_25_C_kJ_per_mol": {"ωB97M-V": -70.2, "PBE0-D3(BJ)": -63.1, "r²SCAN-D4": -74.3, "LC-ωPBE-D3(BJ)": -64.6, "ωB97M-V in C-PCM": -64.8}, "energy_without_thermal_terms_by_ωB97M-V_kJ_per_mol": -139.0, "centre": "Si2", "centre's_charge": 1.9, "centre's_neighbours": [{"atoms": "Si2–N5", "group": "NH(Si)(Si), which leaves", "length_ang": 3.842, "bond_order": 0, "charge": -1.19, "hydrogen_bonds_accepted": 0}, {"atoms": "Si2–N1", "group": "NH₃", "length_ang": 1.95, "bond_order": 0.42, "charge": -0.77, "hydrogen_bonds_accepted": 0}, {"atoms": "Si2–O3", "group": "OH", "length_ang": 1.668, "bond_order": 0.7, "charge": -0.92, "hydrogen_bonds_accepted": 0}, {"atoms": "Si2–O4", "group": "OH", "length_ang": 1.657, "bond_order": 0.72, "charge": -0.93, "hydrogen_bonds_accepted": 1}, {"atoms": "Si2–F8", "group": "F", "length_ang": 1.732, "bond_order": 0.49, "charge": -0.62, "hydrogen_bonds_accepted": 1}, {"atoms": "Si2–O9", "group": "OH", "length_ang": 1.667, "bond_order": 0.71, "charge": -0.92, "hydrogen_bonds_accepted": 0}], "imaginary_modes_counted_as_real_per_cm": ["28i"]}], "another_path": {"mechanism": "associative: the centre takes a new group, and the bond breaks afterwards", "points": ["the reactants' complex", "saddle 1", "intermediate 1", {"point": "saddle 5", "what": "Between the two ends of its descents, H15 moves from O4 to O11 and H26 moves from O11 to N5.", "unstable_mode_per_cm": "352i", "that_mode_mostly_changes": ["O11–H26", "N5–H26"], "free_energy_at_25_C_kJ_per_mol": {"ωB97M-V": 45.6, "PBE0-D3(BJ)": 41.0, "r²SCAN-D4": 30.0, "LC-ωPBE-D3(BJ)": 42.6, "ωB97M-V in C-PCM": 48.2}, "energy_without_thermal_terms_by_ωB97M-V_kJ_per_mol": -23.3, "centre": "Si2", "centre's_charge": 1.87, "centre's_neighbours": [{"atoms": "Si2–N5", "group": "NH(Si)(Si), which leaves", "length_ang": 1.934, "bond_order": 0.5, "charge": -1.17, "hydrogen_bonds_accepted": 0}, {"atoms": "Si2–N1", "group": "NH₃", "length_ang": 1.961, "bond_order": 0.45, "charge": -0.76, "hydrogen_bonds_accepted": 0, "angle_from_the_leaving_atom": 176}, {"atoms": "Si2–O3", "group": "OH", "length_ang": 1.65, "bond_order": 0.73, "charge": -0.89, "hydrogen_bonds_accepted": 0, "angle_from_the_leaving_atom": 90}, {"atoms": "Si2–O4", "group": "OH", "length_ang": 1.641, "bond_order": 0.77, "charge": -0.93, "hydrogen_bonds_accepted": 1, "angle_from_the_leaving_atom": 94}, {"atoms": "Si2–F8", "group": "F", "length_ang": 1.644, "bond_order": 0.57, "charge": -0.59, "hydrogen_bonds_accepted": 0, "angle_from_the_leaving_atom": 90}], "other_changing_bonds": [{"atoms": "O4–H15", "length_ang": 1.02, "bond_order": 0.66}, {"atoms": "N5–H26", "length_ang": 1.164, "bond_order": 0.56}, {"atoms": "O11–H15", "length_ang": 1.567, "bond_order": 0.18}, {"atoms": "O11–H26", "length_ang": 1.398, "bond_order": 0.28}]}, "intermediate 3", "saddle 4", "the products' complex"]}, "ways_into_side_wells": [{"from": "the reactants' complex", "to": "an adduct", "point": "saddle 6", "what": "Between the two ends of its descents, Si2–F8 forms and Si2–O9 forms.", "unstable_mode_per_cm": "146i", "that_mode_mostly_changes": ["Si2–F8"], "free_energy_at_25_C_kJ_per_mol": {"ωB97M-V": 59.5, "PBE0-D3(BJ)": 66.4, "r²SCAN-D4": 55.7, "LC-ωPBE-D3(BJ)": 61.3, "ωB97M-V in C-PCM": 65.9}, "energy_without_thermal_terms_by_ωB97M-V_kJ_per_mol": -18.8, "centre": "Si2", "centre's_charge": 1.8, "centre's_neighbours": [{"atoms": "Si2–N5", "group": "N(Si)(Si), which leaves", "length_ang": 1.758, "bond_order": 0.68, "charge": -1.33, "hydrogen_bonds_accepted": 0}, {"atoms": "Si2–N1", "group": "NH₃", "length_ang": 1.918, "bond_order": 0.47, "charge": -0.76, "hydrogen_bonds_accepted": 0, "angle_from_the_leaving_atom": 98}, {"atoms": "Si2–O3", "group": "OH", "length_ang": 1.678, "bond_order": 0.7, "charge": -0.9, "hydrogen_bonds_accepted": 0, "angle_from_the_leaving_atom": 104}, {"atoms": "Si2–O4", "group": "OH", "length_ang": 1.679, "bond_order": 0.69, "charge": -0.91, "hydrogen_bonds_accepted": 0, "angle_from_the_leaving_atom": 99}, {"atoms": "Si2–F8", "group": "F", "length_ang": 2.385, "bond_order": 0.17, "charge": -0.67, "hydrogen_bonds_accepted": 2, "angle_from_the_leaving_atom": 174}, {"atoms": "Si2–O9", "group": "OH₂", "length_ang": 1.979, "bond_order": 0.37, "charge": -0.69, "hydrogen_bonds_accepted": 0, "angle_from_the_leaving_atom": 94}]}, {"from": "an adduct", "to": "an adduct", "point": "saddle 7", "what": "Between the two ends of its descents, Si2–F8 breaks, H23 moves from O9 to O10, H26 moves from O10 to O11 and H27 moves from O11 to F8.", "unstable_mode_per_cm": "151i", "that_mode_mostly_changes": ["Si2–F8", "F8–H27"], "free_energy_at_25_C_kJ_per_mol": {"ωB97M-V": 54.2, "PBE0-D3(BJ)": 59.5, "r²SCAN-D4": 45.0, "LC-ωPBE-D3(BJ)": 55.4, "ωB97M-V in C-PCM": 63.8}, "energy_without_thermal_terms_by_ωB97M-V_kJ_per_mol": -21.2, "centre": "Si2", "centre's_charge": 1.79, "centre's_neighbours": [{"atoms": "Si2–N5", "group": "N(Si)(Si), which leaves", "length_ang": 1.81, "bond_order": 0.6, "charge": -1.33, "hydrogen_bonds_accepted": 0}, {"atoms": "Si2–N1", "group": "NH₃", "length_ang": 1.979, "bond_order": 0.42, "charge": -0.75, "hydrogen_bonds_accepted": 0, "angle_from_the_leaving_atom": 92}, {"atoms": "Si2–O3", "group": "OH", "length_ang": 1.725, "bond_order": 0.61, "charge": -0.92, "hydrogen_bonds_accepted": 0, "angle_from_the_leaving_atom": 97}, {"atoms": "Si2–O4", "group": "OH", "length_ang": 1.725, "bond_order": 0.62, "charge": -0.93, "hydrogen_bonds_accepted": 0, "angle_from_the_leaving_atom": 94}, {"atoms": "Si2–F8", "group": "F", "length_ang": 2.087, "bond_order": 0.26, "charge": -0.6, "hydrogen_bonds_accepted": 1, "angle_from_the_leaving_atom": 171}, {"atoms": "Si2–O9", "group": "OH", "length_ang": 1.758, "bond_order": 0.58, "charge": -0.88, "hydrogen_bonds_accepted": 1, "angle_from_the_leaving_atom": 101}], "other_changing_bonds": [{"atoms": "F8–H27", "length_ang": 1.28, "bond_order": 0.29}, {"atoms": "O10–H26", "length_ang": 1.487, "bond_order": 0.21}, {"atoms": "O11–H26", "length_ang": 1.045, "bond_order": 0.62}, {"atoms": "O11–H27", "length_ang": 1.098, "bond_order": 0.54}]}], "net_reaction": {"about": "That bond's reaction with the neutral reagent, between separate molecules in the continuum with no explicit water, each at 1 mol/L but for water, which is pure. Against eight measured equilibria, ωB97M-V's net reactions are 28 kJ/mol (109%) too favourable for the four in which HF replaces a borate's OH, and 6 (47%) off on average for the rest. Against the NBS tables (Wagman et al., J. Phys. Chem. Ref. Data 11, Suppl. 2, 1982), ωB97M-V in SMD hydrates a lone HF 14 kJ/mol (43%) too weakly, and a water 4 kJ/mol (16%) too strongly, which by itself makes the side with HF too high.", "smiles": "F + N[Si](O)(O)N([SiH3])[SiH3] >> N[Si](O)(O)F + [SiH3]N[SiH3]", "free_energy_at_25_C_kJ_per_mol": {"ωB97M-V": -78.3, "PBE0-D3(BJ)": -74.3, "r²SCAN-D4": -83.7, "LC-ωPBE-D3(BJ)": -72.1, "CCSD(T)": -78.2, "ωB97M-V in C-PCM": -78.0}, "energy_without_thermal_terms_by_ωB97M-V_kJ_per_mol": -65.5}, "other_saddles_or_held_points": {"about": "These are the structures' own B3LYP-D4 energies, with no thermal terms, above the reactants' complex. None is on the paths above.", "list": [{"between": ["the products' complex", "an adduct"], "is_a_saddle": true, "energy_kJ_per_mol": 23.0, "changing_bonds_ang": ["Si–N 2.61"]}, {"between": ["an adduct", "an adduct"], "is_a_saddle": true, "energy_kJ_per_mol": 68.5, "changing_bonds_ang": ["Si–F 2.40"]}, {"between": ["an adduct", "an adduct"], "is_a_saddle": true, "energy_kJ_per_mol": 73.2, "changing_bonds_ang": ["N–H 1.47", "F–H 1.43", "O–H 1.11", "O–H 1.09", "O–H 1.04", "O–H 1.37"]}]}, "starts_in_the_search": 9356, "series": ["Si–N(SiH₃)₂, with NH₂ or OH on the centre, in which what changes is the number of OH groups on the centre", "Si(NH₂)(OH)₂–N(SiH₃)₂ with each etchant"], "structures_ang": {"the separate cluster": ["N -1.350 0.827 1.599", "Si -0.063 -0.157 1.097", "O -0.504 -1.651 1.643", "O 1.455 0.200 1.646", "N 0.132 -0.035 -0.611", "Si -1.292 -0.124 -1.620", "Si 1.706 0.233 -1.321", "H -1.839 0.652 2.474", "H -1.383 1.812 1.344", "H 0.151 -2.362 1.593", "H 1.636 0.141 2.595", "H -2.321 -0.958 -0.956", "H -0.936 -0.737 -2.922", "H -1.872 1.218 -1.885", "H 1.525 0.271 -2.794", "H 2.655 -0.857 -0.986", "H 2.299 1.524 -0.896"], "the reactants' complex": ["N 0.339 0.968 -1.368", "Si -0.552 0.306 0.102", "O -0.973 -1.192 -0.318", "O 0.470 0.510 1.323", "N -1.972 1.222 0.315", "Si -3.526 0.543 -0.143", "Si -1.888 2.808 1.060", "F 2.796 -0.326 1.204", "O 2.848 -0.284 -1.402", "O 0.760 -3.095 -0.730", "O 2.511 -2.900 1.323", "H -0.183 0.819 -2.241", "H 0.515 1.979 -1.302", "H -0.295 -1.921 -0.490", "H 1.441 0.174 1.295", "H -3.537 0.174 -1.578", "H -4.544 1.590 0.107", "H -3.861 -0.652 0.665", "H -2.914 3.686 0.453", "H -0.540 3.370 0.811", "H -2.123 2.741 2.524", "H 2.948 -0.300 -0.411", "H 1.282 -2.923 -1.529", "H 3.559 0.289 -1.726", "H 1.284 0.513 -1.486", "H 1.415 -3.064 0.020", "H 2.100 -3.128 2.171", "H 2.641 -1.911 1.349"], "saddle 1": ["N 0.452 -0.081 1.274", "Si -0.208 0.473 -0.353", "O -0.277 -0.719 -1.476", "O 0.163 2.026 -0.653", "N -1.903 0.599 0.049", "Si -2.914 -0.815 -0.078", "Si -2.545 2.141 0.541", "F 1.985 0.103 -0.747", "O 2.772 -2.381 -0.459", "O 0.698 -2.883 1.249", "O 2.824 2.512 -1.073", "H 1.420 0.225 1.419", "H -0.115 0.259 2.059", "H 0.591 -1.016 -1.788", "H 1.094 2.308 -0.824", "H -3.338 -1.099 -1.472", "H -4.137 -0.606 0.735", "H -2.198 -2.007 0.441", "H -2.655 3.106 -0.582", "H -1.705 2.753 1.601", "H -3.908 1.925 1.086", "H 2.567 -1.415 -0.570", "H 1.461 -2.832 0.620", "H 3.649 -2.416 -0.049", "H 0.468 -1.132 1.334", "H -0.032 -3.260 0.735", "H 2.742 1.524 -1.023", "H 3.046 2.708 -1.995"], "intermediate 1": ["N 0.847 0.390 -2.132", "Si -0.722 -0.359 -1.154", "O -1.322 -0.653 -2.686", "O 0.407 -1.257 -0.326", "N -1.098 1.214 -0.466", "Si -2.129 2.285 -1.358", "Si -0.485 1.584 1.115", "F -2.026 -1.193 -0.423", "O 1.864 -1.418 3.138", "O 2.874 -0.692 0.678", "O -0.184 -2.743 1.860", "H 1.529 0.813 -1.497", "H 1.349 -0.330 -2.663", "H -2.174 -1.115 -2.689", "H 2.024 -0.890 0.215", "H -2.321 3.535 -0.586", "H -1.534 2.628 -2.677", "H -3.460 1.679 -1.623", "H -0.847 0.534 2.100", "H 0.997 1.696 1.114", "H -1.052 2.878 1.565", "H 0.578 1.114 -2.804", "H 1.557 -0.608 3.572", "H -1.037 -2.512 2.258", "H 3.505 -1.346 0.343", "H 2.300 -1.111 2.305", "H 0.068 -1.835 0.406", "H 0.493 -2.285 2.418"], "saddle 2": ["N 2.287 1.233 2.051", "Si 1.049 0.256 0.890", "O 1.728 1.005 -0.407", "O -0.179 0.913 1.748", "N -0.044 -0.931 -0.202", "Si 0.847 -1.595 -1.610", "Si -0.877 -2.226 0.712", "F 1.794 -1.091 1.484", "O -1.839 0.520 -1.315", "O 0.029 2.140 -2.138", "O -2.782 0.788 1.074", "H 2.133 2.244 1.989", "H 2.190 0.978 3.039", "H 1.135 1.395 -1.111", "H -1.140 0.827 1.508", "H 0.871 -0.604 -2.701", "H 2.213 -1.993 -1.216", "H 0.101 -2.796 -2.063", "H -2.145 -2.536 0.015", "H -0.018 -3.432 0.729", "H -1.146 -1.778 2.092", "H 3.267 1.070 1.798", "H -0.761 1.541 -1.928", "H -2.330 -0.004 -1.965", "H 0.249 1.962 -3.064", "H -0.885 -0.283 -0.711", "H -3.180 1.659 1.218", "H -2.568 0.739 0.084"], "intermediate 2": ["N 2.247 1.306 2.023", "Si 1.041 0.278 0.894", "O 1.818 0.827 -0.441", "O -0.214 1.068 1.575", "N -0.072 -0.994 -0.142", "Si 0.864 -1.843 -1.428", "Si -1.006 -2.150 0.872", "F 1.667 -1.045 1.646", "O -1.780 0.491 -1.571", "O 0.282 1.803 -2.368", "O -2.743 0.935 0.751", "H 2.157 2.311 1.846", "H 2.070 1.165 3.023", "H 1.271 1.188 -1.203", "H -1.163 0.988 1.274", "H 1.000 -0.960 -2.599", "H 2.175 -2.257 -0.893", "H 0.080 -3.046 -1.803", "H -2.255 -2.475 0.150", "H -0.187 -3.370 1.040", "H -1.302 -1.541 2.182", "H 3.230 1.066 1.860", "H -0.592 1.325 -2.126", "H -2.274 -0.032 -2.218", "H 0.117 2.744 -2.211", "H -0.795 -0.403 -0.712", "H -3.142 1.815 0.813", "H -2.495 0.804 -0.235"], "saddle 3": ["N 2.180 1.857 1.936", "Si 1.127 0.489 1.032", "O 2.178 0.380 -0.240", "O -0.182 1.417 1.041", "N 0.145 -1.074 0.222", "Si 1.124 -2.095 -0.900", "Si -0.796 -2.029 1.430", "F 1.467 -0.493 2.306", "O -2.269 2.928 -2.045", "O -1.867 -0.726 -2.697", "O -1.980 0.789 -0.457", "H 2.237 2.722 1.388", "H 1.747 2.114 2.829", "H 2.969 0.936 -0.280", "H -1.072 1.146 0.366", "H 2.389 -2.451 -0.234", "H 0.334 -3.334 -1.113", "H 1.307 -1.407 -2.188", "H -1.918 -2.666 0.707", "H 0.108 -3.059 1.981", "H -1.306 -1.123 2.475", "H 3.143 1.575 2.150", "H -1.071 -0.419 -3.155", "H -2.506 2.571 -2.913", "H -1.925 -0.153 -1.886", "H -0.587 -0.594 -0.340", "H -2.783 0.574 0.040", "H -2.194 2.125 -1.454"], "intermediate 3": ["N 2.160 1.403 2.149", "Si 1.015 0.311 1.016", "O 1.334 1.327 -0.238", "O -0.257 0.354 1.949", "N 0.035 -1.089 -0.277", "Si 1.106 -1.940 -1.421", "Si -0.961 -2.140 0.779", "F 2.129 -0.897 1.179", "O -2.179 0.568 -1.458", "O 0.131 1.263 -2.684", "O -2.438 1.449 1.067", "H 1.767 2.342 2.268", "H 2.248 1.003 3.088", "H 0.895 1.262 -1.121", "H -1.580 1.042 1.434", "H 2.216 -1.059 -1.832", "H 1.624 -3.143 -0.732", "H 0.321 -2.348 -2.610", "H -2.243 -1.494 1.106", "H -1.258 -3.367 -0.013", "H -0.192 -2.556 1.966", "H 3.110 1.523 1.784", "H -0.798 1.105 -2.390", "H -2.981 0.102 -1.736", "H 0.133 2.150 -3.071", "H -0.648 -0.513 -0.802", "H -2.326 2.407 1.151", "H -2.364 0.936 -0.550"], "saddle 4": ["N -1.010 -0.299 -2.105", "Si 0.091 -0.626 -0.588", "O -0.879 -0.157 0.558", "O 0.423 -2.206 -0.920", "N 1.700 -0.992 1.054", "Si 1.344 0.136 2.379", "Si 3.352 -1.021 0.416", "F 1.220 0.409 -1.154", "O -3.486 -0.691 0.292", "O -1.549 2.381 0.764", "O -1.708 2.499 -1.959", "H -1.302 0.702 -2.126", "H -0.559 -0.498 -3.005", "H -2.511 -0.516 0.413", "H -1.685 2.562 -0.970", "H 1.124 1.491 1.839", "H 0.213 -0.357 3.187", "H 2.544 0.202 3.259", "H 3.377 -1.639 -0.926", "H 4.239 -1.792 1.322", "H 3.816 0.383 0.360", "H -3.637 -1.551 0.710", "H -1.875 -0.851 -2.077", "H 1.408 -1.938 1.325", "H 0.024 -2.605 -1.707", "H -0.788 2.859 1.127", "H -2.624 2.698 -2.204", "H -1.261 1.419 0.735"], "the products' complex": ["N -2.477 0.412 1.250", "Si -1.344 -1.147 0.953", "O -0.347 -0.525 2.137", "O -1.158 -0.619 -0.606", "N 0.709 1.740 -0.535", "Si 1.937 1.719 0.674", "Si 0.318 2.940 -1.709", "F -0.343 -2.544 0.735", "O -2.666 -2.073 1.369", "O 0.601 -1.697 -2.396", "O 2.207 -2.473 -0.280", "H -2.829 0.462 2.211", "H -1.974 1.287 1.072", "H 0.445 -1.049 2.323", "H -0.568 -1.119 -1.221", "H 2.531 0.362 0.790", "H 2.993 2.683 0.274", "H 1.460 2.111 2.028", "H -0.953 3.654 -1.405", "H 1.416 3.937 -1.740", "H 0.161 2.334 -3.058", "H -3.295 0.412 0.634", "H -2.509 -3.029 1.354", "H 1.369 -2.528 0.223", "H 0.316 -2.495 -2.867", "H 0.064 0.938 -0.524", "H 1.287 -2.007 -1.759", "H 2.652 -1.687 0.074"], "saddle 5": ["N 1.949 1.436 2.117", "Si 0.731 0.206 1.194", "O 0.119 -0.362 2.617", "O 0.110 1.504 0.406", "N -0.353 -1.077 0.234", "Si 0.407 -1.769 -1.236", "Si -1.202 -2.293 1.238", "F 2.093 -0.512 0.617", "O -1.222 1.293 -3.272", "O 1.085 2.433 -2.138", "O -1.937 0.599 -0.839", "H 2.525 1.955 1.445", "H 1.448 2.142 2.667", "H 0.399 -0.011 3.474", "H -0.759 1.317 -0.095", "H 1.136 -0.707 -1.955", "H 1.302 -2.883 -0.856", "H -0.684 -2.289 -2.092", "H -1.819 -3.239 0.271", "H -0.259 -3.056 2.078", "H -2.277 -1.651 2.017", "H 2.601 0.968 2.755", "H 0.321 2.045 -2.623", "H -1.041 0.472 -3.754", "H 0.909 2.175 -1.212", "H -1.189 -0.409 -0.225", "H -2.818 0.712 -0.455", "H -1.572 1.000 -2.375"], "saddle 6": ["N 1.450 0.601 -1.097", "Si 0.043 0.059 0.089", "O -0.507 -0.936 -1.145", "O 0.155 1.471 0.990", "N 0.980 -1.011 1.121", "Si 1.761 -0.385 2.541", "Si 1.085 -2.685 0.670", "F -1.273 1.655 -1.098", "O -1.674 -0.334 0.991", "O 0.144 2.461 -3.091", "O -3.555 0.803 -0.396", "H 1.877 -0.202 -1.570", "H 1.129 1.243 -1.840", "H -1.351 -1.388 -1.005", "H -0.360 2.184 0.580", "H 0.795 0.121 3.550", "H 2.711 0.712 2.225", "H 2.535 -1.482 3.174", "H -0.248 -3.335 0.588", "H 1.764 -2.876 -0.638", "H 1.876 -3.406 1.698", "H 2.197 1.082 -0.588", "H -2.500 0.033 0.529", "H -1.695 0.007 1.901", "H -0.516 2.191 -2.395", "H -0.107 1.966 -3.885", "H -2.763 1.230 -0.838", "H -3.950 0.221 -1.063"], "saddle 7": ["N -1.583 -1.582 -0.162", "Si -0.018 -0.376 -0.274", "O -1.050 0.757 0.519", "O 0.729 -1.510 -1.338", "N 0.724 -1.095 1.213", "Si 1.797 -2.438 1.090", "Si 0.329 -0.361 2.721", "F -1.019 0.171 -2.022", "O 1.138 0.900 -0.625", "O 0.543 3.358 -1.294", "O -1.592 2.462 -2.284", "H -1.297 -2.564 -0.184", "H -2.120 -1.438 0.697", "H -0.700 1.657 0.529", "H 0.513 -1.350 -2.266", "H 2.258 -2.814 2.456", "H 3.027 -2.162 0.299", "H 1.164 -3.657 0.518", "H -1.097 -0.521 3.117", "H 1.128 -1.013 3.796", "H 0.652 1.090 2.790", "H -2.224 -1.435 -0.946", "H 0.849 2.444 -0.992", "H 1.908 0.565 -1.105", "H 0.448 3.889 -0.489", "H -0.768 2.948 -1.865", "H -1.370 1.394 -2.157", "H -2.370 2.679 -1.742"]}, "run_times": ["search by a learned potential (OrbMol-v2) plus a model of solvation (28 atoms): 952 s on 32 vCPUs (AMD EPYC).", "convergence of saddles, with the descents to their ends, by B3LYP-D4 in C-PCM water, in PySCF, 12 runs (28 atoms): 324 to 1,121 s each on 8 vCPUs (AMD EPYC, Intel Xeon).", "relaxation of the lowest candidates by B3LYP-D4 in C-PCM water, in PySCF, 7 runs (17 to 28 atoms): 70 to 719 s each on 8 vCPUs (AMD EPYC, Intel Xeon).", "vibrations by B3LYP-D4 in C-PCM water, in PySCF, 13 runs (28 atoms): 415 to 778 s each on 32 vCPUs (AMD EPYC, Intel Xeon).", "def2-TZVPD single points in PySCF, in four functionals in SMD water, and in ωB97M-V also in C-PCM and a vacuum, 23 runs (2 to 28 atoms): 11 to 1,383 s each on 4 vCPUs (AMD EPYC, Intel Xeon).", "search by a learned potential (OrbMol-v2) plus a model of solvation, 3 runs (11 to 17 atoms): 125 to 276 s each on 16 vCPUs (AMD EPYC).", "vibrations by B3LYP-D4 in C-PCM water, in PySCF (17 atoms): 204 s on 16 vCPUs (AMD EPYC).", "relaxation of the lowest candidates by B3LYP-D4 in C-PCM water, in PySCF, 8 runs (2 to 11 atoms): 12 to 117 s each on 4 vCPUs (AMD EPYC, Intel Xeon).", "vibrations by B3LYP-D4 in C-PCM water, in PySCF, 5 runs (2 to 11 atoms): 7 to 113 s each on 4 vCPUs (AMD EPYC, Intel Xeon).", "search by a learned potential (OrbMol-v2) plus a model of solvation, 3 runs (2 to 10 atoms): 11 to 216 s each on 4 vCPUs (AMD EPYC)."]}